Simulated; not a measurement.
{"formula": "Ba2BiScTi2O9", "space_group": "Cmmm", "property": "orbital make-up of the electronic states", "method": {"name": "r²SCAN, with Löwdin's projections of the states", "program": "our DFT code", "known_error": "In our tests on 61 crystals, our DFT code and VASP agreed within 0.05 eV on a centre and 1 point on a share nine times in ten, but another choice of orbitals often changes a share by 10 to 60% of itself, and typically moves a centre by 0.1 eV, or by 0.3 for an early metal's d and 0.7 for a metal's p."}, "notes": ["Our DFT code projects the states on free atoms' orbitals, made orthogonal by Löwdin's method, and our own script averages over energy, so counts and shares are approximate.", "A shell's centre is the mean energy of the middle 80% of its filled states, over all its element's atoms, and its marks are the means around their 10% and 90% points. Its count includes its share of the bonds, so a formally empty shell has one too.", "What a shell has below the lowest energy that is counted, as in the 2s bands of N, O and F, is left out, so its count can be short.", "Energies are from the valence-band top, and states are counted down to −12 eV, or −17 for Ba 5p and Bi 6s. A shell may have gaps between its marks, so its centre is a mean and needn't be a level. Weight in a distant band can pull a mark far out, and the centre too.", "The shares of the highest filled and the lowest empty state are means over any states that are degenerate with them. Those within 0.3 eV can differ, since a flatter band nearby can outweigh that state.", "The rest of the states lies in shells that aren't named, such as most elements' outer s, or in no orbital, as between the atoms. Most metals' empty p shells aren't projected on, so their neighbours' counts and shares take in part of that weight.", "The empty d shell of Ba is projected on for the shares, and not for the counts.", "The d shells of Ba and Sc are wide enough to take in part of the neighbours' states, so their weight in the filled states can be too high.", "These states are calculated without spin–orbit coupling, which would split Ba 5p and Bi 6p.", "The remaining notes are on the crystal's structure and ground state.", "With spin–orbit coupling a gap in r²SCAN is usually too narrow, so it needn't be nearer the real one than the gap without."], "structure": {"cell": {"a": 5.712, "b": 16.889, "c": 4.007}, "sites": [["Ba", "4i", 0, 0.3331, 0], ["Bi", "2a", 0, 0, 0], ["Sc", "2c", 0.5, 0, 0.5], ["Ti", "4j", 0, 0.1659, 0.5], ["O", "2b", 0.5, 0, 0], ["O", "4f", 0.25, 0.25, 0.5], ["O", "4i", 0, 0.1631, 0], ["O", "8q", 0.2294, 0.0831, 0.5]], "relaxed_in": "r²SCAN", "starting_structure": "a calculated one from the Alexandria database"}, "values": {"filled_shells": {"Ba 5p": {"electrons_per_atom": 5.9, "centre_eV": -10.27, "lower_mark_eV": -10.6, "upper_mark_eV": -8.6}, "Bi 6s": {"electrons_per_atom": 1.9, "centre_eV": -9.52, "lower_mark_eV": -10.3, "upper_mark_eV": -4.2}, "Bi 6p": {"electrons_per_atom": 1.3, "centre_eV": -3.41, "lower_mark_eV": -4.2, "upper_mark_eV": -1.3}, "Sc 3d": {"electrons_per_atom": 1.3, "centre_eV": -2.63, "lower_mark_eV": -5.0, "upper_mark_eV": -1.1}, "Ti 3d": {"electrons_per_atom": 2.0, "centre_eV": -3.06, "lower_mark_eV": -4.1, "upper_mark_eV": -1.6}, "O 2p": {"electrons_per_atom": 5.0, "centre_eV": -1.97, "lower_mark_eV": -3.8, "upper_mark_eV": -0.5}}, "shares_within_0.3_eV_of_the_valence_band_top_percent": {"O 2p": 97, "Ba 5d": 1, "the rest": 1}, "shares_within_0.3_eV_of_the_conduction_band_bottom_percent": {"Ti 3d": 68, "Bi 6p": 18, "O 2p": 7, "Sc 3d": 2, "Ba 5d": 2, "the rest": 3}, "shares_of_the_highest_filled_state_percent": {"O 2p": 99, "the rest": 1}, "shares_of_the_lowest_empty_state_percent": {"Bi 6p": 49, "Ti 3d": 35, "O 2p": 6, "Ba 5d": 1, "the rest": 8}}, "ground_state": {"method": "r²SCAN", "program": "our DFT code", "energy_above_hull_meV_per_atom": 87, "magnetic_order": "none"}, "notes_on_the_results": {"notes": ["The highest energy at which Ba 5p holds most of the states is −9.97 eV, with no empty range between that and the next filled states.", "The remaining notes are on the crystal's structure and ground state.", "Without spin–orbit coupling, a wide gap in r²SCAN of an oxide of Bi is typically within about 10% of the measured edge of absorption."]}, "run_times": {"this_property": ["Our DFT code, r²SCAN single point with density of states, 2 runs (15 atoms, 150 k-points, 1,400-point k-mesh for the density of states): 29 to 30 s each on 16 vCPUs (AMD EPYC).", "Of these, the runs added for the analysis of the shells (methods run: r²SCAN) used 8.0 vCPU-minutes.", "Of these, the runs added for the analysis of the band edges (methods run: r²SCAN) used 7.7 vCPU-minutes.", "A calculation may also rest on runs that weren't added for it."]}}